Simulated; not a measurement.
{"formula": "V5FeRu4", "space_group": "P4/mmm", "property": "orbital make-up of the electronic states", "method": {"name": "r²SCAN, with Löwdin's projections of the states", "program": "our DFT code", "known_error": "In our tests on 61 crystals, our DFT code and VASP agreed within 0.05 eV on a centre and 1 point on a share nine times in ten, but another choice of orbitals often changes a share by 10 to 60% of itself, and typically moves a centre by 0.1 eV, or by 0.3 for an early metal's d and 0.7 for a metal's p."}, "notes": ["Our DFT code projects the states on free atoms' orbitals, made orthogonal by Löwdin's method, and our own script averages over energy, so counts and shares are approximate.", "A shell's centre is the mean energy of the middle 80% of its filled states, over all its element's atoms, and its marks are the means around their 10% and 90% points. Its count includes its share of the bonds, so a formally empty shell has one too.", "Energies are from the Fermi level, and states are counted down to −12 eV, or −17 for V 3d. A shell may have gaps between its marks, so its centre is a mean and needn't be a level. Weight in a distant band can pull a mark far out, and the centre too.", "Densities of states are of both spins, and are converged to about 5%, except beside narrow peaks and in dips. Those at the Fermi level are averaged over about 0.1 eV, so beside a steep edge they take in its tail.", "The rest of the states lies in shells that aren't named, such as most elements' outer s, or in no orbital, as between the atoms. Most metals' empty p shells aren't projected on, so their neighbours' counts and shares take in part of that weight.", "The remaining notes are on the crystal's structure and ground state.", "r²SCAN puts the magnetic metals Cr, Fe and Co too low in energy beside many of their compounds, so one that has been made can seem unstable, most of all where that element is among its competing phases.", "r²SCAN can give a metal moments that are too large, or that the real one lacks, and can choose the wrong order."], "structure": {"cell": {"a": 2.98, "c": 14.867}, "sites": [["V", "1a", 0, 0, 0], ["V", "2g", 0, 0, 0.2028], ["V", "2g", 0, 0, 0.4056], ["Fe", "1d", 0.5, 0.5, 0.5], ["Ru", "2h", 0.5, 0.5, 0.1011], ["Ru", "2h", 0.5, 0.5, 0.305]], "relaxed_in": "r²SCAN", "starting_structure": "a calculated one from the Alexandria database"}, "values": {"filled_shells": {"V 3d": {"electrons_per_atom": 3.8, "centre_eV": -2.59, "lower_mark_eV": -4.9, "upper_mark_eV": -0.3}, "Fe 3d": {"electrons_per_atom": 6.7, "centre_eV": -2.76, "lower_mark_eV": -4.4, "upper_mark_eV": -1.0}, "Ru 4d": {"electrons_per_atom": 7.3, "centre_eV": -3.57, "lower_mark_eV": -5.2, "upper_mark_eV": -1.7}}, "states_at_the_fermi_level_per_eV_per_atom": 1.08, "mean_states_per_eV_per_atom_in_ranges_from_the_fermi_level": {"−1.5 to 0 eV": 0.63, "−0.3 to 0 eV": 1.03, "0 to 0.3 eV": 1.12, "0 to 1.5 eV": 1.68}, "shares_at_the_fermi_level_percent": {"V 3d": 67, "Ru 4d": 20, "Fe 3d": 7, "the rest": 6}, "states_at_the_fermi_level_per_eV_per_atom_of_its_element": {"V 3d": 1.45, "Fe 3d": 0.72, "Ru 4d": 0.55}}, "ground_state": {"method": "r²SCAN", "program": "our DFT code", "energy_above_hull_meV_per_atom": 55, "magnetic_order": "ferrimagnetic"}, "notes_on_the_results": {"notes": ["Within 1.5 eV of the Fermi level the density of states, per eV and atom and averaged over about 0.1 eV, is highest (2.39) at +0.85 eV. Within 1.5 eV of the Fermi level it is lowest (0.40) at −0.95 eV."]}, "run_times": {"this_property": ["Our DFT code, r²SCAN single point with density of states (10 atoms, 432 k-points, 2,420-point k-mesh for the density of states, spin-polarised): 49 s on 16 vCPUs (AMD EPYC)."]}}